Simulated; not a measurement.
{"formula": "SrCa3Sn2", "space_group": "Pmc2_1", "property": "Seebeck coefficient against doping and temperature", "of": {"carriers": "electrons"}, "method": {"name": "Boltzmann equation at a constant relaxation time, on r²SCAN's bands with spin–orbit coupling", "program": "The DFT code and BoltzTraP2 26.3.1", "known_error": "In our tests on 18 doped crystals with gaps under 1 eV in r²SCAN, it missed 76 measured coefficients by 24 μV/K in the median, and nine in ten by under 100. Our checks add no k-points between the lines that a note describes, so a value can occasionally be off by several times what they show, above all where many bands cross near an edge, as in a supercell."}, "notes": ["The undoped values hang on the gap, and the coefficient above all on the assumption that electrons and holes have the same relaxation time. At 300 K they hold only for a perfect crystal, since a real one's defects can outnumber so few carriers.", "Each mass is that of one parabolic band with as many electrons and the same conductivity or Seebeck coefficient. Those are of the electrons alone, and count the undoped crystal's own among them.", "The values without an axis are for grains of all orientations side by side.", "While one sign of carrier conducts, the coefficient depends on how the relaxation time changes with energy, and not on its length. The second set of values has scattering in proportion to the density of states, which in doped crystals missed measurements by more, nearly always falling short, and sometimes had the wrong sign.", "Doping only moves the Fermi level in the static crystal's bands, which is crude at 10²¹ per cm³. Phonon drag and polarons are left out, and whether the crystal can be so doped or so heated isn't calculated."], "caution": "Some of these results are doubtful; see the notes after them.", "values": {"net_doping_per_cm3": [1e+18, 1e+19, 1e+20, 1e+21], "seebeck_coefficient_microvolt_per_K": {"300 K": [-376, -196, -99, -43], "600 K": [-444, -338, -185, -84], "900 K": [-188, -339, -252, -115]}, "seebeck_coefficient_with_scattering_by_density_of_states_microvolt_per_K": {"300 K": [-306, -120, 2, -18], "600 K": [-369, -216, -53, -17], "900 K": [-186, -240, -115, -23]}, "seebeck_coefficient_by_axis_microvolt_per_K": {"a": {"300 K": [-368, -186, -82, -42], "600 K": [-484, -318, -166, -79], "900 K": [-356, -374, -235, -108]}, "b": {"300 K": [-403, -229, -126, -39], "600 K": [-512, -376, -208, -83], "900 K": [-326, -399, -270, -122]}, "c": {"300 K": [-390, -212, -127, -51], "600 K": [-254, -374, -221, -94], "900 K": [100, -204, -279, -123]}}, "conductivity_over_relaxation_time_1e18_per_ohm_m_s": {"300 K": [0.1, 1.0, 7.2, 37], "600 K": [0.089, 0.72, 5.9, 36], "900 K": [0.41, 0.68, 4.8, 33]}, "conductivity_over_relaxation_time_by_axis_1e18_per_ohm_m_s": {"a": {"300 K": [0.23, 2.2, 13, 56], "600 K": [0.17, 1.4, 11, 54], "900 K": [0.56, 1.1, 8.1, 50]}, "b": {"300 K": [0.043, 0.43, 4.7, 27], "600 K": [0.049, 0.41, 4.0, 27], "900 K": [0.23, 0.43, 3.3, 25]}, "c": {"300 K": [0.04, 0.39, 3.5, 28], "600 K": [0.052, 0.35, 3.3, 27], "900 K": [0.43, 0.48, 3.0, 25]}}, "undoped_seebeck_coefficient_microvolt_per_K": {"300 K": -266, "600 K": -166, "900 K": -153}, "undoped_seebeck_coefficient_with_scattering_by_density_of_states_microvolt_per_K": {"300 K": -598, "600 K": -276, "900 K": -167}, "undoped_seebeck_coefficient_by_axis_microvolt_per_K": {"a": {"300 K": -833, "600 K": -472, "900 K": -343}, "b": {"300 K": -405, "600 K": -335, "900 K": -302}, "c": {"300 K": 583, "600 K": 279, "900 K": 138}}, "undoped_conductivity_over_relaxation_time_1e18_per_ohm_m_s": {"300 K": 0.00015, "600 K": 0.045, "900 K": 0.39}, "undoped_conductivity_over_relaxation_time_by_axis_1e18_per_ohm_m_s": {"a": {"300 K": 0.00023, "600 K": 0.062, "900 K": 0.52}, "b": {"300 K": 5.7e-05, "600 K": 0.021, "900 K": 0.21}, "c": {"300 K": 0.00016, "600 K": 0.051, "900 K": 0.45}}, "undoped_carriers_of_each_sign_per_cm3": {"300 K": 940000000000000.0, "600 K": 3.9e+17, "900 K": 4.8e+18}, "fermi_level_above_the_conduction_band_bottom_eV": {"300 K": [-0.04, 0.03, 0.14, 0.32], "600 K": [-0.16, -0.05, 0.09, 0.3], "900 K": [-0.21, -0.15, 0.03, 0.28]}, "conductivity_mass_in_electron_masses": {"300 K": [0.27, 0.28, 0.39, 0.76], "600 K": [0.38, 0.39, 0.48, 0.78], "900 K": [0.53, 0.54, 0.59, 0.85]}, "seebeck_mass_in_electron_masses": {"300 K": [0.4, 0.43, 0.76, 1.5], "600 K": [0.67, 0.7, 0.91, 1.5], "900 K": [0.96, 0.97, 1.1, 1.4]}, "highest_power_factor_over_relaxation_time_1e10_W_per_m_K2_s": {"300 K": 8.5, "600 K": 26, "900 K": 45}, "doping_at_that_power_factor_per_cm3": {"300 K": 3e+20, "600 K": 5e+20, "900 K": 7e+20}, "seebeck_coefficient_at_that_power_factor_microvolt_per_K": {"300 K": -75, "600 K": -110, "900 K": -138}, "with_a_coefficient_of_at_least_100_microvolt_per_K": {"highest_power_factor_over_relaxation_time_1e10_W_per_m_K2_s": {"300 K": 6.9}, "doping_at_that_power_factor_per_cm3": {"300 K": 9e+19}, "seebeck_coefficient_at_that_power_factor_microvolt_per_K": {"300 K": -100}}, "gap_of_these_bands_eV": 0.48}, "structure": {"cell": {"a": 5.112, "b": 9.569, "c": 8.234}, "sites": [["Sr", "2a", 0, 0.0662, 0], ["Ca", "2a", 0, 0.3252, 0.3697], ["Ca", "2b", 0.5, 0.1828, 0.6722], ["Ca", "2b", 0.5, 0.4293, 0.0441], ["Sn", "2a", 0, 0.3606, 0.7614], ["Sn", "2b", 0.5, 0.144, 0.2793]], "relaxed_in": "r²SCAN", "starting_structure": "a calculated one from the Alexandria database"}, "ground_state": {"method": "r²SCAN", "program": "dft", "energy_above_hull_meV_per_atom": 6, "magnetic_order": "none"}, "notes_on_the_results": {"notes": ["The undoped crystal's own electrons and holes change the coefficient by 10 μV/K or more up to 10¹⁸ per cm³ at 600 K and up to 10¹⁹ at 900 K, and the second set's often at heavier doping and lower temperature too. Those values hang on the gap, and on giving electrons and holes the same relaxation time. r²SCAN usually makes a gap too narrow. HSE06 gives these bands a gap of 0.57 eV.", "The bands have a gap of 0.48 eV, against a gap of 0.51 eV without spin–orbit coupling.", "Within 0.3 eV of their bottom, the conduction bands have minima at Γ (one valley), at the zone-boundary point k = (0.5, 0.5, 0) (one valley, 0.11 eV higher), at a point near k = (0.4, 0, 0) (2 valleys, 0.15 eV higher) and at the zone-boundary point k = (0.5, 0.5, 0) (one valley, 0.18 eV higher). Here k is in the reciprocal axes of the conventional cell. Valleys with a barrier of under 15 meV between them count as one. Where two bands cross, the interpolation can make the crossing look like a valley.", "The sums count the calculated bands' states within 1.2 eV of the band edges, with BoltzTraP2's limit on the Fermi function's argument (fd._FD_XMAX) set to 60. For the second set, our script finds the mean squared velocity at each energy in bins of 0.005 meV, on up to eight randomly shifted k-meshes.", "BoltzTraP2 interpolated the bands from 633 k-points that symmetry leaves distinct, and misses further points near the edges by about 1 meV. The crystal's lattice planes lie up to 9.6 Å apart, so each k-point near a band edge was put on a line of 12 across the zone, at right angles to those planes. As a check, the sums were repeated with lines of half as many, and with a Fourier series that is smoother from one line to the next, each time with other random shifts. That changes the given tables of Seebeck coefficients and conductivities by 4% or less, with a coefficient's size taken as at least 86 μV/K and at most 500.", "The highest power factor is sought among the dopings of 10¹⁷ to 10²¹ per cm³ that give the coefficient the carriers' own sign, and leave the Fermi level within 0.5 eV of the gap. At 300 K its coefficient is under 100 μV/K in size, so the carriers' own conduction of heat would leave a poor thermoelectric.", "The remaining notes are on the crystal's structure and ground state.", "At its size, the gap in r²SCAN is typically 20 to 40% too narrow, by our tests, and can be under half the real one."]}, "run_times": {"this_property": ["r²SCAN+SOC single point with band energies, 4 runs (12 atoms, 54 k-points): from 39 s (bands at 28 k-points) to 98 s (bands at 92 k-points) on 16 vCPUs (AMD EPYC), summing to 4.3 min.", "r²SCAN+SOC single point with band energies, 2 runs (12 atoms, 54 k-points, bands at 217 k-points): 8.4 to 8.7 min each on 16 vCPUs (Intel Xeon).", "BoltzTraP2, band interpolation and Boltzmann transport, 3 runs (12 atoms, 34 bands): from 57 s to 81 s (both of those: 633 irreducible k-points) on 4 vCPUs (Intel Xeon), summing to 3.6 min.", "BoltzTraP2, band interpolation and search for valleys (12 atoms, 34 bands, 205 irreducible k-points): 9 s on 4 vCPUs (AMD EPYC).", "Together these used 5.9 vCPU-hours."]}}